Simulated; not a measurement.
{"step": "AlFI* → AlI* + F*", "face": "RhAl(110)", "about": "Part of a network of reactions for the thermal atomic layer deposition of RhAl on itself. The slab was cut from the crystal at rev-vdW-DF2's lattice (a = 2.990 Å), and is 6.4 Å thick, with its lowest 50% of atoms held and Al and Rh outermost. In rev-vdW-DF2 it had the lowest surface energy of 8 endings of 5 low-index faces that aren't polar, each in its smallest cell, at chemical potentials midway between those of the film's equilibria with its two neighbouring solids. In rev-vdW-DF2's tests of this slab with Cl, CO and an adatom, a finer k-mesh than the energies' moved an energy of adsorption by up to 0.04 eV (2.3%), a wider cell (where the site was the same) by 0.009 eV (0.5%), and more held layers by 0.06 eV (3.7%), where the percentages are of those energies' mean size.", "method": "Plane-wave PAW DFT in our DFT code. rev-vdW-DF2 made the structures and vibrations, from starts that learned potentials proposed, and r²SCAN+rVV10, optB88-vdW and RPBE are single points on those structures. optB88-vdW is close kin to rev-vdW-DF2, so their agreement shows little, and RPBE has no dispersion, so it binds large fragments too weakly. A star marks what is adsorbed. Each fragment is alone in its cell on a clean face, where a film that grows is crowded and rough. Energies are electronic, with no zero-point energy unless they say so. The slab is Al32Rh32, with its lowest 32 atoms held, in a cell of 1.01 nm² by 25 Å, with a dipole correction. Its k-mesh is 2×2 shifted for structures and 3×3 for energies, which are extrapolated from a Gaussian smearing of 0.2 eV. Each energy had a search for lower electronic states. rev-vdW-DF2's also tested for a magnet, and the other methods have spin only where it found one. Wavenumbers are with the slab held still, so by the reduced mass the stretch of a bond to one of its atoms is too low, by up to about half where that atom is much the lighter. Reactants and products are each at their lowest found, and apart, from runs that aren't among those timed here. Atoms count as bonded within 1.22 times the sum of their covalent radii plus 0.1 Å, and hollows of different stacking aren't told apart.", "search": "The learned potential PET-MAD began 18 scans and 40 guesses with the bonds half made, and refined the lowest, which it also tried at 24 other places. Another learned potential climbed from 32 copies of the lowest tops. DFT tried 3 of the lowest paths, and a lower one may exist. Moves between sites and conformers are taken to be faster than the step. One calculator jumped between all these structures, which is the likely cause of any warning on its trajectory's energy.", "known_errors": ["Against 15 barriers of small molecules on Ru, Rh, Ir and NiAl, derived from measurements (three are those of functionals that match molecular beams, one of them RPBE), the mean absolute error was 0.41 eV (46% of the mean size) in rev-vdW-DF2, 0.50 (55%) in r²SCAN+rVV10, 0.35 (39%) in optB88-vdW and 0.16 (18%) in RPBE. On average rev-vdW-DF2 put the 7 from the gas 0.56 eV (77%) too low, the 5 splittings on the surface 0.29 eV (31%) too low and the 3 recombinations 0.28 eV (22%) too high. In rev-vdW-DF2, 29 differences between them of over 0.2 eV (0.87 on average) were 58% off, and 86% had the right sign. So rev-vdW-DF2 missed our pass mark (0.2 eV and 25%, with differences under 50% off and 85% right in sign). RPBE met it. Trends between faces are barely tested. No measured case had a halogen, a precursor or a large ligand, or was on Mo or a silicide.", "In all 26 whole reactions that were checked against tabulated enthalpies (of metal halides, carbonyls and RuO₄), all four methods put the way from the gaseous precursor to the film too far uphill, by a mean 1.6 to 1.9 eV a molecule (47% to 57% of the mean size). Their spread doesn't show this error, and how it's shared among the steps is unknown.", "A random 162 steps were searched again on PET-MAD alone, about three times as hard and from another seed. In rev-vdW-DF2 its top was over 0.1 eV lower (about 14% of a typical barrier) in 24, and that much higher in 11. Only 10 of the lower ones were converged saddles that lead to the products, and those were at most 0.5 eV lower.", "As a test of the program alone, VASP made r²SCAN+rVV10 single points on the same structures for 1099 steps of smaller fragments without spin. Its barriers differed from our DFT code's by a mean 0.004 eV (0.6% of their mean size), and by at most 0.03."], "outcome": "The top is a saddle that was converged on DFT's forces, with a negative curvature along its mode. DFT relaxations from its two sides gave the structures before and after it. Those could stop at 0.05 eV/Å, so either may be a shelf and no true minimum.", "top_above_the_reactants_eV": {"rev-vdW-DF2": 0.95, "r²SCAN+rVV10": 1.1, "optB88-vdW": 0.87, "RPBE": 0.8, "range": "0.30 eV, 32% of their mean size (0.23 eV without RPBE)"}, "reaction_energy_eV": {"rev-vdW-DF2": 0.77, "r²SCAN+rVV10": 0.81, "optB88-vdW": 0.71, "RPBE": 0.59, "range": "0.22 eV, 31% of their mean size (0.10 eV without RPBE)", "signs": "agree"}, "rates": {"about": "By transition-state theory, at kT/h over the highest in free energy of the top and the two sides, with no tunnelling, diffusion or count of equivalent paths. Where two fragments meet, a constant is per site, and is to be multiplied by both coverages. The adsorbate's atoms vibrate harmonically on a rigid slab, with imaginary modes and those under 50 cm⁻¹ raised to that, which understates the entropy of what is loosely bound.", "°C": [200, 300, 400], "forward": {"rev-vdW-DF2_zero_point_change_to_the_top_eV": -0.02, "rev-vdW-DF2_prefactor_over_the_top_at_300_°C_per_s": "2.3e+12", "log10_rate_constant_per_s": {"rev-vdW-DF2": [2.4, 4.2, 5.4], "r²SCAN+rVV10": [0.8, 2.9, 4.3], "optB88-vdW": [3.3, 4.9, 6.0], "RPBE": [4.0, 5.5, 6.5], "range": [3.2, 2.6, 2.2], "range_without_RPBE": [2.5, 2.0, 1.7]}}, "backward": {"rev-vdW-DF2_zero_point_change_to_the_top_eV": -0.01, "rev-vdW-DF2_prefactor_over_the_top_at_300_°C_per_s": "1.7e+12", "log10_rate_constant_per_s": {"rev-vdW-DF2": [10.4, 10.7, 11.0], "r²SCAN+rVV10": [9.3, 9.8, 10.2], "optB88-vdW": [10.6, 10.9, 11.1], "RPBE": [10.0, 10.4, 10.7], "range": [1.3, 1.1, 0.9], "range_without_RPBE": [1.3, 1.1, 0.9]}}}, "in_rev-vdW-DF2": {"apart": {"AlFI*": "Al to 1 Rh; I to 1 Rh", "AlI*": "Al to 2 Al and 2 Rh", "F*": "F to 1 Al"}, "along_the_path": {"before": {"eV_against_the_top_on_the_structures_mesh": -0.82, "parting_Al1–F2_Å": 1.81, "bonded": "Al to 2 Al and 2 Rh; F to 1 Al"}, "top": {"eV_against_the_top_on_the_structures_mesh": 0.0, "parting_Al1–F2_Å": 2.52, "bonded": "Al to 2 Al and 2 Rh; F to 1 Al"}, "after": {"eV_against_the_top_on_the_structures_mesh": -0.17, "parting_Al1–F2_Å": 3.98, "bonded": "Al to 2 Al and 2 Rh; F to 1 Al"}}, "at_the_top": {"bonds_to_the_slab_Å": {"Al1–Rh(s)": [2.36, 2.74], "Al1–Al(s)": [2.83, 3.13], "F2–Al(s)": [1.76]}, "own_bonds_Å": {"Al1–I3": 2.47}, "bader_charge_e": 0.03, "bader_charges_e": {"Al1": 1.61, "F2": -0.91, "I3": -0.67}, "work_function_eV": {"clean": 5.05, "with_it": 5.36}, "d_band_centre_of_the_bonded_atoms_when_clean_eV": -1.61, "largest_move_of_a_slab_atom_Å": 0.47, "wavenumbers_cm-1": "144i 16 25 93 99 113 159 445 469", "structure_Å": "Al1 0.00 0.00 1.88; F2 -2.44 -0.59 2.12; I3 0.47 0.17 4.31; Al(s) 2.26 -1.02 -0.03; Al(s) -1.30 1.51 -0.13; Rh(s) 1.29 1.40 -0.09; Rh(s) -0.34 -1.00 -0.22; Al(s) -2.91 -0.94 0.46"}}, "doubts": ["Some of these results are doubtful; see the notes after them."], "notes_on_the_results": {"doubts": ["AlFI* has a pose 0.37 eV lower in rev-vdW-DF2 that counts as broken, though its Al–I distance is only 3.50 Å, so its energy depends on where a bond is taken to end."]}, "run_times": ["a search for a fragment's poses with the learned potential PET-MAD (67 atoms): 336 s on 16 vCPUs (AMD EPYC).", "a search for a step's saddles with the learned potential PET-MAD (67 atoms): 754 s on 16 vCPUs (AMD EPYC).", "rev-vdW-DF2 search for a saddle and its ends in our DFT code, with the learned potential PET-MAD choosing the steps, 2 runs (67 atoms): 281 to 1,796 s each on 16 vCPUs (AMD EPYC).", "rev-vdW-DF2 relaxation of a slab in our DFT code (64 atoms): 21 s on 16 vCPUs (AMD EPYC).", "rev-vdW-DF2 single point on a slab in our DFT code, with a search for lower electronic states, 3 runs (64 to 67 atoms): 12 to 376 s each on 16 vCPUs (AMD EPYC, Intel Xeon).", "r²SCAN+rVV10 single point on a slab in our DFT code, with a search for lower electronic states, 2 runs (64 to 67 atoms): 72 to 106 s each on 16 vCPUs (AMD EPYC).", "optB88-vdW single point on a slab in our DFT code, with a search for lower electronic states, 2 runs (64 to 67 atoms): 21 to 44 s each on 16 vCPUs (AMD EPYC, Intel Xeon).", "RPBE single point on a slab in our DFT code, with a search for lower electronic states, 2 runs (64 to 67 atoms): 18 to 45 s each on 16 vCPUs (AMD EPYC).", "searches for saddles and their ends with a learned potential, and not DFT (67 atoms): 18 s on one shared H100.", "rev-vdW-DF2 force constants of an adsorbate by finite differences in our DFT code (67 atoms): 144 s on 16 vCPUs (AMD EPYC)."]}